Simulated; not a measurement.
{"formula": "MoO2", "space_group": "Fm-3m", "property": "magnetic ground state among collinear orders", "method": {"name": "r²SCAN+U (U = 2.7 eV on Mo)", "program": "dft", "known_error": "On oxides and halides with a U in our tests, it told rightly whether a magnet has a net moment or is an antiferromagnet in 158 of 184, missed measured ordered moments by 0.3 μB on average, and gave an order to 10 of 11 that really have none. Its competing phases and elements may have used one too. Put on one zero, their energies agreed within 0.13 meV per atom in nine of ten, but about one magnetic run in fifty ended in another state."}, "notes": ["The moments are spins alone, and a site's is that within a sphere whose radius is about 0.4 of its atom's shortest bond. That holds only a third to three quarters of a 4d or 5d ion's spin.", "The gap in r²SCAN+U may be too narrow, but a U on Mo or W can also open a gap in a crystal that is really a metal."], "caution": "Some of these results are doubtful; see the notes after them.", "values": {"magnetic_order": "ferromagnetic", "kind_of_order_is_decided_in_this_method": true, "net_moment_μB_per_formula_unit": 2.0, "magnetisation_T": 0.77, "site_moments_μB": {"Mo": 1.32}, "list_of_orders": [{"order": "parallel spins", "energy_meV_per_magnetic_atom": 0}, {"order": "spins opposed in 1/4 of the Mo–Mo pairs at 3.49 Å and half at 4.94 Å", "energy_meV_per_magnetic_atom": 9.9}, {"order": "spins opposed in 1/3 of the Mo–Mo pairs at 3.49 Å and 1/3 at 4.94 Å", "energy_meV_per_magnetic_atom": 15.7}, {"order": "spins opposed in half of the Mo–Mo pairs at 3.49 Å and all at 4.94 Å", "energy_meV_per_magnetic_atom": 25}]}, "structure": {"cell": {"a": 4.938}, "sites": [["Mo", "4a", 0, 0, 0], ["O", "8c", 0.25, 0.25, 0.25]], "relaxed_in": "r²SCAN+U (U = 2.7 eV on Mo)", "starting_structure": "a calculated one from the Alexandria database"}, "ground_state": {"method": "r²SCAN+U", "program": "dft", "energy_above_hull_meV_per_atom": 0}, "notes_on_the_results": {"notes": ["By their coarse meshes of k-points, the list's energies can be several meV off.", "This is the lowest state found from seven collinear starts. The list's distances and energies, per Mo, are from rougher runs with fewer k-points, on the structure relaxed from parallel spins. With the two compared states relaxed and with the full k-points, the best other state of short period lies 25 meV per Mo higher. An order that turns over less often, as with two layers up and two down, lies closer to parallel spins, at +9.8 meV per Mo with the full k-points, but isn't counted as the best other state. The list leaves out further states, from +38 up.", "The electrons with a U may settle in several states, and this is the lowest that a search found in this cell.", "A U works against bonds between atoms of Mo or W, and favours moments in their place: in our tests with r²SCAN, it removed the pairs of MoO₂'s measured structure, and took the real La₂Mo₂O₇ from 9 to 67 meV per atom above the hull. Here such atoms have moments and lie near enough to bond, so those moments, the structure and any gap may be false, and the crystal may seem more stable than it is."]}}